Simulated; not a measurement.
{"formula": "YPdPtSi2", "space_group": "P4/nmm", "property": "surface energy and work function", "of": {"face": "(1 1 2)", "termination": "PtSi, with Y2Pd2Si2 at 0.61 Å beneath it as cut"}, "method": {"name": "r²SCAN on a slab", "program": "dft", "known_error": "In our r²SCAN tests, work functions were 0.2 eV too low on average and up to 0.7 (37 faces of 16 crystals), and five elements' mean surface energies within 21% of measurement; compounds' are untested."}, "notes": ["The surface stress is rough: in our test on one face of a metal, it went from 0.8 to 1.9 N/m with the mesh and the thickness.", "The cut breaks 11.8 Y–Si (3.17 to 3.21 Å), 5.9 Pd–Si (2.47 Å), 5.9 Pt–Si (2.42 Å), 5.9 Y–Pd (3.25 Å), 5.9 Y–Pt (3.19 Å) and 3.0 Pd–Pd (2.95 Å) bonds per nm², for the two new faces together.", "The slab is bare and stoichiometric. A learned potential (PET-OMat) chose its cut and starting positions, from which r²SCAN relaxed it. A reconstruction may have been missed, and no other thickness was tried.", "The values leave out spin–orbit coupling."], "values": {"surface_energy_J_per_m2": 1.36, "work_function_eV": 4.22, "tensile_surface_stress_averaged_over_directions_N_per_m": 1.8, "outer_atoms_move_out_from_slab_middle_A": {"Si": -0.18, "Pt": -0.29}}, "structure": {"origin_choice": 2, "cell": {"a": 4.169, "c": 9.868}, "sites": [["Y", "2c", 0.25, 0.25, 0.2525], ["Pd", "2a", 0.75, 0.25, 0], ["Pt", "2c", 0.25, 0.25, 0.6239], ["Si", "2b", 0.75, 0.25, 0.5], ["Si", "2c", 0.25, 0.25, 0.8666]], "relaxed_in": "r²SCAN", "starting_structure": "a guess, made by putting other elements into another crystal's structure, and relaxing or resizing it with learned potentials", "slab": {"atoms": 50, "thickness_A": 12.7, "surface_cell": {"a": 5.9, "b": 11.49, "gamma": 90.0}}}, "ground_state": {"method": "r²SCAN", "program": "dft", "energy_above_hull_meV_per_atom": 0, "magnetic_order": "none"}, "run_times": {"this_property": ["The learned potential PET-OMat, first guess at the structure, which DFT may not use (10 atoms): 10 s on 4 vCPUs (AMD EPYC).", "The learned potential PET-OMat, screening and relaxations of candidate slabs, 3 runs (at most 112 atoms): from 23 s (1 face) to 3.7 min (13 faces) on 16 vCPUs, summing to 4.6 min.", "r²SCAN relaxation in a fixed cell, 4 runs (cell with vacuum): from 17 s (20 atoms, 81 k-points, 4 steps) to 73 s (50 atoms, 28 k-points, 6 steps) on 16 vCPUs, summing to 2.5 min.", "r²SCAN single point, 7 runs: from 7 s (10 atoms, 1,183 k-points) to 54 s (50 atoms, 50 k-points, cell with vacuum) on 16 vCPUs (AMD EPYC), summing to 2.7 min.", "Together these used 2.6 vCPU-hours.", "These runs were for 4 cuts of its faces together."]}}